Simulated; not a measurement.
{"material": "P6₃/mmc Hf(0001) on Pm-3m FeNi₃(111)", "family": "joints between two conductors", "design": {"substrate": "FeNi3", "film": "Hf", "fit": 1}, "method": "One abrupt interface between two stoichiometric slabs in vacuum, at 0 K, with the film strained to the substrate. Indices are on the axes of each space group's standard setting. Each crystal was relaxed beforehand in r²SCAN+rVV10 in VASP. The learned potential PET-MAD ranked its faces and endings, and with D3 chose the arrangement, and but for magnetic metals and some other magnets set the film's thinning and inner displacements and each slab's far face, which DFT holds as they are. r²SCAN+rVV10 in our DFT code (PAW, 480 eV, dipole correction) relaxed up to 6 Å on each side of the interface, and the same atoms of each slab alone, for up to three pairs of endings. The values are those of the pair with the highest work of separation less the cost of its two cuts, which is the potential's less what the bare slabs gain in DFT.", "check_against_measurements": {"summary": "The works were compared with published values for 30 pairs. The 6 pairs of solid elements, whose values rest on estimated surface energies, were 0.27 J/m² off (root mean square), but the 24 of a metal on a carbide, nitride or boride, mostly measured as liquid drops and then raised by 28% (the median by which the solid metals' calculated surface energies exceed their liquids' measured surface tensions), were 1.3 J/m² too high on average, and their differences hardly beat predicting none (1.15 against 1.26 J/m²). The work functions of 41 faces, nearly all of elements, were 0.31 eV off, and 0.11 eV too low on average. Works between other compounds, and the distance, are unchecked. About a fifth of the library was added after this comparison: most of its magnets, ordered alloys and semimetals, every crystal of over 24 atoms, and those with Pr, Nd or a noble gas.", "properties": {"work of separation": {"bar": "missed, with an error in a change of 1.18 J/m², against a bar of 0.45 and 1.44 for predicting no change", "least_change_taken_as_resolved": "1.45 J/m²"}, "contact potential": {"bar": "missed, with an error in a change of 0.41 eV, against a bar of 0.30 and 0.82 for predicting no change", "least_change_taken_as_resolved": "0.45 eV"}}}, "warnings": ["Nothing tests how far the two crystals would react in time, or whether this interface could be grown. Other faces, endings or oxygen contents can give very different values."], "substrate": {"formula": "FeNi3", "space_group": "Pm-3m", "lattice_lengths_A": [3.505, 3.505, 3.505], "face": "(111)", "cells_in_the_ending": 1, "outer_planes_before_relaxing": "FeNi₃, FeNi₃ at 2.0 Å", "on_the_relaxed_bare_face": "each element's outermost atom lies at a depth of 0.0 Å for Fe and 0.0 Å for Ni", "bare_work_function_eV": 5.13}, "film": {"formula": "Hf", "space_group": "P6_3/mmc", "lattice_lengths_A": [3.183, 3.183, 5.022], "face": "(0001)", "cells_in_the_ending": 1, "outer_planes_before_relaxing": "Hf, Hf at 2.5 Å", "note": "The lattice lengths are the unstrained crystal's, and the bare levels the strained film's.", "bare_work_function_eV": 4.53}, "fit": "7 cells of Hf(0001) on 3 of FeNi₃(111), with [1-540] along [1-21], in 63.8 Å² and 107 atoms; the film is strained by +1.9% and +1.9% in the plane and −0.7% along its normal", "values": {"work_of_separation_J_per_m2": 4.81, "shortest_distance_across_A": 2.43, "contact_potential_eV": -0.6}, "standard_errors": {}, "definitions": {"work_of_separation_J_per_m2": "The energy to part the interface into two relaxed slabs, with the film still strained.", "shortest_distance_across_A": "The shortest distance between an atom of the substrate and one of the film.", "contact_potential_eV": "The film's work function less the substrate's, on the bare faces that join."}, "search": ["the learned potential PET-MAD, with D3's dispersion, relaxed 32 placings, and has a work of separation of 4.98 J/m² for this one", "FeNi₃ ends, before relaxing and in one cell of its face, in FeNi₃, FeNi₃ at 2.0 Å", "Hf ends, before relaxing and in one cell of its face, in Hf, Hf at 2.5 Å", "the potential has no spin, and was given Cr in place of Fe", "in the search, ferromagnetic FeNi₃ kept its bulk's structure throughout"], "other_endings": [], "bonding": "shortest distance across 2.43 Å (Hf–Ni, the film's atom first); contacts within 1.17 times their covalent radii and 0.7 Å of both atoms' shortest: Hf–Ni 28.2 per nm² at 2.43–3.23 Å, Hf–Fe 6.3 per nm² at 2.59–2.93 Å", "structure": {"cell_A": [[0.0, 8.584, 0.0], [-7.434, -4.292, 0.0], [0.0, 0.0, 35.84]], "symbols": "Fe Ni Ni Ni Fe Ni Ni Ni Fe Ni Ni Ni Fe Ni Ni Ni Fe Ni Ni Ni Fe Ni Ni Ni Fe Ni Ni Ni Fe Ni Ni Ni Fe Ni Ni Ni Fe Ni Ni Ni Fe Ni Ni Ni Fe Ni Ni Ni Fe Ni Ni Ni Fe Ni Ni Ni Fe Ni Ni Ni Fe Ni Ni Ni Fe Ni Ni Ni Fe Ni Ni Ni Hf Hf Hf Hf Hf Hf Hf Hf Hf Hf Hf Hf Hf Hf Hf Hf Hf Hf Hf Hf Hf Hf Hf Hf Hf Hf Hf Hf Hf Hf Hf Hf Hf Hf Hf", "substrate_atoms": 72, "positions_from_the_learned_potential_A": [[-2.48, 1.43, 6.76], [-6.2, 3.58, 6.76], [-4.96, 1.43, 6.76], [-3.72, 3.58, 6.76], [-4.96, 2.86, 8.78], [-1.24, 0.72, 8.78], [-2.48, 2.86, 8.78], [-3.72, 0.72, 8.78], [-4.96, 0.0, 10.81], [-3.72, 2.15, 10.81], [-2.48, 0.0, 10.81], [-6.2, 2.15, 10.81], [-2.48, 1.43, 12.83], [-6.2, 3.58, 12.83], [-4.96, 1.43, 12.83], [-3.72, 3.58, 12.83], [-4.96, 2.86, 14.86], [-1.24, 0.72, 14.86], [-2.48, 2.86, 14.86], [-3.72, 0.72, 14.86], [-4.96, 0.0, 16.88], [-3.72, 2.15, 16.88], [-4.96, 4.29, 16.88], [-6.2, 2.15, 16.88], [-4.96, -2.86, 6.76], [-1.24, 3.58, 6.76], [-0.0, 1.43, 6.76], [-6.2, -0.72, 6.76], [-7.43, -1.43, 8.78], [-3.72, 5.01, 8.78], [-4.96, -1.43, 8.78], [-6.2, -3.58, 8.78], [0.0, 0.0, 10.81], [-6.2, -2.15, 10.81], [-4.96, 4.29, 10.81], [-1.24, 2.15, 10.81], [-4.96, -2.86, 12.83], [-1.24, 3.58, 12.83], [-0.0, 1.43, 12.83], [-6.2, -0.72, 12.83], [-0.0, 2.86, 14.86], [-3.72, 5.01, 14.86], [-4.96, -1.43, 14.86], [-6.2, -3.58, 14.86], [0.0, 0.0, 16.88], [-6.2, -2.15, 16.88], [0.0, 4.29, 16.88], [-1.24, 2.15, 16.88], [-0.0, 5.72, 6.76], [-3.72, -0.72, 6.76], [-2.48, 5.72, 6.76], [-1.24, -0.72, 6.76], [-2.48, 7.15, 8.78], [-6.2, 0.72, 8.78], [-7.43, 2.86, 8.78], [-1.24, 5.01, 8.78], [-2.48, 4.29, 10.81], [-1.24, 6.44, 10.81], [0.0, 4.29, 10.81], [-3.72, -2.15, 10.81], [0.0, 5.72, 12.83], [-3.72, -0.72, 12.83], [-2.48, 5.72, 12.83], [-1.24, -0.72, 12.83], [-2.48, 7.15, 14.86], [-6.2, 0.72, 14.86], [-0.0, 7.15, 14.86], [-1.24, 5.01, 14.86], [-2.48, 4.29, 16.88], [-1.24, 6.44, 16.88], [-2.48, 0.0, 16.88], [-3.72, -2.15, 16.88], [-5.88, -0.08, 29.08], [-4.11, 0.53, 26.69], [-5.87, -0.08, 24.14], [-4.1, 0.53, 21.65], [-5.9, -0.08, 19.17], [-0.57, 1.76, 29.08], [-6.23, -1.92, 26.69], [-0.56, 1.76, 24.14], [-6.23, -1.92, 21.63], [-0.52, 1.73, 19.14], [-4.81, 5.44, 29.08], [-3.04, 6.05, 26.69], [-4.81, 5.44, 24.14], [-3.05, 6.05, 21.64], [-4.8, 5.45, 19.11], [-2.69, -0.69, 29.08], [-0.92, -0.08, 26.69], [-2.69, -0.69, 24.14], [-0.94, -0.08, 21.65], [-2.69, -0.75, 19.12], [-6.94, 2.99, 29.08], [-5.17, 3.6, 26.69], [-6.94, 2.99, 24.14], [-5.18, 3.61, 21.64], [-6.93, 3.04, 19.15], [-3.75, 2.37, 29.08], [-1.98, 2.99, 26.69], [-3.75, 2.38, 24.14], [-1.97, 2.99, 21.65], [-3.76, 2.42, 19.19], [-1.63, 4.83, 29.08], [-7.29, 1.15, 26.69], [-1.63, 4.83, 24.14], [-7.29, 1.16, 21.64], [-1.61, 4.84, 19.16]], "relaxed_positions_A": [[-2.48, 1.43, 6.76], [-6.2, 3.58, 6.76], [-4.96, 1.43, 6.76], [-3.72, 3.58, 6.76], [-4.96, 2.86, 8.78], [-1.24, 0.72, 8.78], [-2.48, 2.86, 8.78], [-3.72, 0.72, 8.78], [-4.96, 0.0, 10.81], [-3.72, 2.15, 10.81], [-2.48, 0.0, 10.81], [-6.2, 2.15, 10.81], [-2.47, 1.43, 12.8], [-6.21, 3.58, 12.83], [-4.97, 1.43, 12.81], [-3.73, 3.58, 12.81], [-4.99, 2.86, 14.84], [-1.22, 0.73, 14.8], [-2.48, 2.87, 14.76], [-3.71, 0.69, 14.76], [-4.88, -0.01, 16.84], [-3.72, 2.13, 16.68], [-5.0, 4.23, 16.93], [-6.16, 2.07, 16.95], [-4.96, -2.86, 6.76], [-1.24, 3.58, 6.76], [0.0, 1.43, 6.76], [-6.2, -0.72, 6.76], [-7.43, -1.43, 8.78], [-3.72, 5.01, 8.78], [-4.96, -1.43, 8.78], [-6.2, -3.58, 8.78], [0.0, 0.0, 10.81], [-6.2, -2.15, 10.81], [-4.96, 4.29, 10.81], [-1.24, 2.15, 10.81], [-4.96, -2.86, 12.83], [-1.23, 3.59, 12.82], [0.01, 1.44, 12.83], [-6.19, -0.72, 12.84], [0.01, 2.88, 14.91], [-3.73, 5.01, 14.85], [-4.95, -1.45, 14.87], [-6.2, -3.56, 14.87], [-0.03, 0.03, 16.88], [-6.19, -2.13, 16.99], [-0.03, 4.29, 16.99], [-1.3, 2.17, 16.82], [0.0, 5.72, 6.76], [-3.72, -0.72, 6.76], [-2.48, 5.72, 6.76], [-1.24, -0.72, 6.76], [-2.48, 7.15, 8.78], [-6.2, 0.72, 8.78], [-7.43, 2.86, 8.78], [-1.24, 5.01, 8.78], [-2.48, 4.29, 10.81], [-1.24, 6.44, 10.81], [0.0, 4.29, 10.81], [-3.72, -2.15, 10.81], [-0.0, 5.73, 12.84], [-3.72, -0.73, 12.82], [-2.48, 5.72, 12.84], [-1.24, -0.72, 12.84], [-2.46, 7.14, 14.91], [-6.21, 0.7, 14.86], [0.0, 7.15, 14.89], [-1.24, 5.01, 14.88], [-2.55, 4.26, 16.84], [-1.21, 6.46, 17.01], [-2.46, 0.07, 16.8], [-3.7, -2.16, 16.96], [-5.89, -0.07, 29.05], [-4.11, 0.55, 26.65], [-5.88, -0.06, 24.1], [-4.1, 0.57, 21.6], [-5.94, -0.05, 19.2], [-0.58, 1.77, 29.05], [-6.24, -1.9, 26.65], [-0.57, 1.78, 24.1], [-6.24, -1.9, 21.63], [-0.56, 1.8, 19.15], [-4.82, 5.45, 29.05], [-3.05, 6.07, 26.65], [-4.82, 5.46, 24.1], [-3.05, 6.1, 21.62], [-4.83, 5.47, 19.16], [-2.7, -0.68, 29.05], [-0.93, -0.07, 26.65], [-2.7, -0.68, 24.1], [-0.92, -0.05, 21.62], [-2.68, -0.72, 19.12], [-6.95, 3.0, 29.05], [-5.18, 3.61, 26.65], [-6.94, 3.0, 24.1], [-5.15, 3.62, 21.61], [-6.94, 3.0, 19.2], [-3.76, 2.39, 29.05], [-1.99, 3.0, 26.65], [-3.76, 2.39, 24.1], [-2.01, 3.01, 21.61], [-3.79, 2.41, 19.09], [-1.64, 4.84, 29.05], [-7.3, 1.16, 26.65], [-1.63, 4.84, 24.1], [-7.31, 1.17, 21.63], [-1.62, 4.88, 19.21]], "largest_force_eV_per_A": 0.038}, "run_times": ["structure search with the learned potential PET-MAD and D3 (107 atoms): 111 s on 16 vCPUs (AMD EPYC).", "r²SCAN+rVV10 relaxation of a slab in our DFT code, 3 runs (35 to 107 atoms): 152 to 2,675 s each on 16 vCPUs (Intel Xeon).", "r²SCAN+rVV10 single point of a slab in our DFT code (107 atoms): 946 s on 60 vCPUs (Intel Xeon).", "r²SCAN+rVV10 single point of a slab in our DFT code, 2 runs (35 to 72 atoms): 64 to 214 s each on 16 vCPUs (AMD EPYC, Intel Xeon).", "r²SCAN+rVV10 single point of a slab in our DFT code, with no result as it stopped with an error, 2 runs: 1,628 to 1,631 s each on 16 vCPUs (Intel Xeon)."]}